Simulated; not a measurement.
{"formula": "CeRu4P12", "space_group": "Im-3", "property": "altermagnetism and spin splitting", "method": {"name": "r²SCAN", "program": "dft", "known_error": "Its classing of a given order agreed with a second analysis for all 137 antiferromagnets in our tests, so it is as sure as the calculated order and structure."}, "notes": ["These values belong to the calculated collinear order, which may well not be the real one, and another order would have others.", "In the calculated order, spins are opposed in all of the Ce–Ce pairs at 6.98 Å and in none at 8.06 Å. The real crystal's pattern can be another.", "The remaining notes are on the crystal's structure and ground state.", "r²SCAN leaves the 4f electron of trivalent Ce at the Fermi level, which can make an insulator a metal. A partly filled 4f shell has several states in r²SCAN, and a calculation can end in one that is up to 0.1 eV per atom above the lowest.", "In our tests on intermetallic compounds and pnictides of trivalent Ce, HSE06 narrowed the gap in over a third, and widened it in most others. So the gap in r²SCAN can be too wide as well as too narrow.", "r²SCAN can choose the wrong magnetic order, or give one to a crystal that really has none."], "caution": "The crystal's structure or ground state is in some doubt; see the notes after the results.", "structure": {"cell": {"a": 8.065}, "sites": [["Ce", "2a", 0, 0, 0], ["Ru", "8c", 0.25, 0.25, 0.25], ["P", "24g", 0, 0.1436, 0.3567]], "relaxed_in": "r²SCAN", "starting_structure": "a calculated one from the Materials Project"}, "values": {"is_altermagnet": false, "largest_spin_moment_within_a_sphere_μB": 0.69}, "ground_state": {"method": "r²SCAN", "program": "dft", "energy_above_hull_meV_per_atom": 0, "magnetic_order": "antiferromagnetic", "kind_of_order_is_decided_in_this_method": false}, "notes_on_the_results": {"notes": ["It isn't an altermagnet, since a translation takes one spin's atoms to the other's, which makes the two spins' bands the same at every k-point. None of the orders that were searched is one.", "The remaining notes are on the crystal's structure and ground state.", "The magnetic order is undecided, since the states that were compared may fill their orbitals differently."]}}